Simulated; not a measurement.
{"formula": "KLi3Fe(C2O4)3", "space_group": "C2/c", "property": "electric field gradients and quadrupole couplings", "method": {"name": "r²SCAN+U (U = 2.5 eV on Fe)", "program": "dft", "known_error": "In our tests on 74 crystals, none a known magnet or with a U, 83 quadrupole couplings lay typically 10% from the measured ones, but small ones can be far off, and in four salts with nearly degenerate d orbitals Fe's Mössbauer splittings were mostly 1.6 to 3 times too large."}, "notes": ["The gradients are for atoms at rest. Vzz is the tensor's principal value of largest size. A coupling is the size of eQVzz/h, for the isotope's tabulated quadrupole moment Q (Stone, IAEA, INDC(NDS)-0833, 2021). A site's number counts its element's sites in the structure's order.", "The gradients are those of the magnetic state, whose order, uneven filling of the orbitals or slight distortion can give a site a gradient or an asymmetry that the structure's symmetry forbids. Where it makes a site's atoms differ, the largest is given. An NQR line leaves out the hyperfine field of that order, which would split it.", "The remaining notes are on the crystal's structure and ground state.", "The crystal's structure is within 0.1 Å of space group R-3c.", "In our tests on oxides, the gap in r²SCAN with a U missed measured ones by 0.5 eV on average, and was about as often too wide as too narrow.", "r²SCAN+U can choose the wrong magnetic order, or give one to a crystal that really has none.", "With a U, an order of the d orbitals can distort a crystal far more than it really does."], "caution": "The crystal's structure or ground state is in some doubt; see the notes after the results.", "structure": {"cell": {"a": 11.989, "b": 11.358, "c": 8.3, "beta": 94.59}, "sites": [["K", "4c", 0.25, 0.25, 0], ["Li", "4e", 0, 0.7216, 0.25], ["Li", "8f", 0.2342, 0.0144, 0.719], ["Fe", "4e", 0, 0.2506, 0.25], ["C", "8f", 0.0645, 0.4951, 0.2568], ["C", "8f", 0.0918, 0.1628, 0.5577], ["C", "8f", 0.1501, 0.0927, 0.4292], ["O", "8f", 0.0129, 0.2307, 0.5074], ["O", "8f", 0.1118, 0.3958, 0.2484], ["O", "8f", 0.1142, 0.4091, 0.7749], ["O", "8f", 0.1253, 0.1486, 0.7024], ["O", "8f", 0.1295, 0.1234, 0.283], ["O", "8f", 0.2137, 0.0107, 0.4755]], "relaxed_in": "r²SCAN+U (U = 2.5 eV on Fe)", "starting_structure": "a calculated one from the Materials Cloud three-dimensional crystals database, as copied in the data set Massive Atomic Diversity"}, "values": {"sites": {"K": {"Vzz_1e21_V_per_m2": 1.07, "asymmetry": 0.07, "isotope": "39K", "quadrupole_coupling_size_MHz": 1.56, "highest_NQR_line_MHz": 0.779}, "Li1": {"Vzz_1e21_V_per_m2": 0.055, "asymmetry": 0.2, "Vzz_axis": "at 77° to its shortest bond (to O)", "isotope": "7Li", "quadrupole_coupling_size_MHz": 0.053, "highest_NQR_line_MHz": 0.027}, "Li2": {"Vzz_1e21_V_per_m2": 0.054, "asymmetry": 0.3, "Vzz_axis": "at 77° to its shortest bond (to O)", "isotope": "7Li", "quadrupole_coupling_size_MHz": 0.053, "highest_NQR_line_MHz": 0.027}, "Fe": {"Vzz_1e21_V_per_m2": 18.0, "asymmetry": 0.62}, "C1": {"Vzz_1e21_V_per_m2": 3.65, "asymmetry": 0.3}, "C2": {"Vzz_1e21_V_per_m2": 3.64, "asymmetry": 0.27}, "C3": {"Vzz_1e21_V_per_m2": 3.71, "asymmetry": 0.3}, "O1": {"Vzz_1e21_V_per_m2": -10.7, "asymmetry": 0.75, "isotope": "17O", "quadrupole_coupling_size_MHz": 6.61, "highest_NQR_line_MHz": 1.82}, "O2": {"Vzz_1e21_V_per_m2": -10.5, "asymmetry": 0.8, "isotope": "17O", "quadrupole_coupling_size_MHz": 6.5, "highest_NQR_line_MHz": 1.78}, "O3": {"Vzz_1e21_V_per_m2": -12.8, "asymmetry": 0.38, "isotope": "17O", "quadrupole_coupling_size_MHz": 7.93, "highest_NQR_line_MHz": 2.32}, "O4": {"Vzz_1e21_V_per_m2": -12.8, "asymmetry": 0.39, "isotope": "17O", "quadrupole_coupling_size_MHz": 7.91, "highest_NQR_line_MHz": 2.31}, "O5": {"Vzz_1e21_V_per_m2": -10.6, "asymmetry": 0.79, "isotope": "17O", "quadrupole_coupling_size_MHz": 6.55, "highest_NQR_line_MHz": 1.79}, "O6": {"Vzz_1e21_V_per_m2": -12.9, "asymmetry": 0.37, "isotope": "17O", "quadrupole_coupling_size_MHz": 7.97, "highest_NQR_line_MHz": 2.33}}}, "ground_state": {"method": "r²SCAN+U", "program": "dft", "energy_above_hull_meV_per_atom": 61, "magnetic_order": "ferromagnetic", "kind_of_order_is_decided_in_this_method": false}, "notes_on_the_results": {"notes": ["The remaining notes are on the crystal's structure and ground state.", "The crystal's relaxation began in space group R-3c with 46 atoms in the primitive cell, and didn't keep that symmetry.", "The magnetic order is undecided, since the lowest states are too close to rank with confidence. The spins lie 7.0 Å or more apart and hardly couple, so they would be paramagnetic at all but the lowest temperatures.", "The electrons with a U may settle in several states, and this is the lowest that a search found in this cell."]}, "run_times": {"this_property": ["r²SCAN+U single point with electric field gradients (46 atoms, 96 k-points, spin-polarised): 1.8 min on 16 vCPUs (AMD EPYC)."]}}